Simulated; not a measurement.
{"title": "NH₃(g) → NH₂* + H*, at two bonded surface atoms (bare Sc and bare N) on GaN(10-10)", "sort": "dissociative adsorption", "process": "epitaxy on GaN from the vapour, or its doping, pretreatment or contamination", "equation": "NH₃(g) → NH₂* + H*", "surface": "GaN(10-10): the unreconstructed m-plane. It is clean. The site is two bonded surface atoms (Sc and N), which are bare. In the equation, * marks a group on the surface.", "molecules": ["ammonia"], "series": [{"series": "dissociative adsorption, as the site's atoms change (reaction: NH₃(g) → NH₂* + H*; crystal: GaN; face: (10-10); cover of the other sites: none; site: two bonded surface atoms)", "what_changes": "the site's atoms", "here": "at two bonded surface atoms (bare Sc and bare N)"}, {"series": "dissociative adsorption, as the reaction changes (crystal: GaN; face: (10-10); cover of the other sites: none; at two bonded surface atoms (bare Sc and bare N))", "what_changes": "the reaction", "here": "NH₃(g) → NH₂* + H*"}], "method": {"slab": "The slab has 6 atomic layers, and was built at the bulk's r²SCAN+rVV10 lattice constants. Its lowest two layers are held, as is the underside's ending of H. The top's reconstruction and cover were chosen, and weren't tested against others. For this record DFT relaxed all but the 48 held atoms of the slab's 112 (Ga₄₇ScN₄₈H₁₆), in a periodic cell of 12.71 by 10.35 Å at 90° (1.32 nm²) that is 22.5 Å high.", "dft": "Plane-wave PAW DFT in our DFT code, with a cutoff of 510 eV (around which the plane waves fade out), a 2×2 mesh of k-points shifted from Γ by 0.5 and 0.5 of a step, Gaussian smearing of 0.02 eV and a dipole correction. Each gas is one molecule in a box, at the same cutoff. Structures were converged on r²SCAN+rVV10's own forces, to 0.03 eV/Å unless a doubt says otherwise, by our optimiser, in which a learned potential only chooses the next point. Each energy is then a single point with a search for lower electronic states, magnetic ones included. The values in HSE06-D3(BJ), rev-vdW-DF2, RPBE and ωB97M-V are such single points on r²SCAN+rVV10's structures, and not those methods' own minima or saddles. RPBE has no dispersion term, so can put a state that dispersion binds, as it does a large adsorbed molecule, far too high.", "search": "Paths were searched with the potential PET-MAD (PET-MAD-S 1.6, learned from r²SCAN without spin), with D3(BJ) added. From 2 choices of reacting atoms it relaxed 99 poses with the bonds half made, tried to climb from 13 of them to saddles, and drove the bonds from 10 other starts, and found 19 paths, repeats included. The choices were of these sorts: NH₂ goes to the Sc atom and H to the N atom; NH₂ goes to the N atom and H to the Sc atom. One of the lowest paths was then tried in DFT. Each saddle has a negative curvature in DFT, and was followed down on both sides. A lower path, or another reaction altogether, may exist. Any barrier between the gas and the path's start wasn't searched for in DFT.", "zero_point_terms": "They are harmonic, from the vibrations of 10 atoms at and around the reacting bonds, with all the others held. Each is for r²SCAN+rVV10's own states, and needn't suit a method whose value is between others.", "warnings": "The optimiser's points go through the program's interface for dynamics, which can warn of a trajectory's energy whenever the search jumps to an unrelated structure. A real change of electronic state at a given structure shows against its single point, and is then listed as a doubt."}, "known_errors": ["This sort of step missed our check against measurements. Against 3 measured activation energies of hydrides' and HCl's sticking on Si(001) and Ge(001), with zero-point terms added and the lowest of our mechanisms for each, r²SCAN+rVV10 was off by 0.33 eV on average (98% of their mean size), and too low in each. On the same structures the error was 0.26 eV (77%) in HSE06-D3(BJ), 0.21 eV (62%) in rev-vdW-DF2, 0.19 eV (57%) in RPBE. An apparent activation energy of sticking is only a rough measure of the saddle's energy from the gas.", "In 94 random steps of this kind, a second search with two to four times the tries found a path more than 0.1 eV lower, or one with no barrier, in 6, where barriers averaged 1.0 eV. Six slower ones hadn't ended, and neither search can find a mechanism that wasn't among its routes.", "On our structures, mostly of non-metals, VASP's single points repeated 133 of r²SCAN+rVV10's barriers to 0.008 eV on average (1% of their mean size), and 159 reaction energies to 0.012 eV (1%). A finer k-mesh moved such values by under 0.01 eV on average (under 1%), and by 0.17 eV at most.", "Energies are electronic ones, extrapolated to no smearing, with no zero-point, thermal or entropy terms and no spin–orbit coupling. They hold for this slab and coverage, and the slab's size wasn't varied for this case."], "reacting_bonds": {"site_and_mechanism": "NH₂ goes to the Sc atom and H to the N atom", "bonds_to_form": ["N113–Sc2", "H114–N6"], "bonds_to_break": ["N113–H114"]}, "outcome": "One saddle was found on the path.", "values": [{"quantity": "barrier", "definition": "The energy of the saddle less that of the path's start.", "eV": {"r²SCAN+rVV10": 0.75, "HSE06-D3(BJ)": 0.73, "rev-vdW-DF2": 0.75, "RPBE": 0.74, "ωB97M-V": 0.82}, "agreement": "The slab's 4 methods with dispersion span 0.09 eV, or 12% of r²SCAN+rVV10's value.", "zero_point_term_to_add_eV": {"r²SCAN+rVV10": -0.16}}, {"quantity": "saddle's energy from the gas", "definition": "The energy of the saddle less that of the reactants apart. It's negative where the saddle lies below the gas's level.", "eV": {"r²SCAN+rVV10": -0.83, "HSE06-D3(BJ)": -0.89, "rev-vdW-DF2": -0.72, "RPBE": -0.36, "ωB97M-V": -0.79}, "agreement": "The slab's 4 methods with dispersion agree on the sign, and span 0.17 eV, or 20% of r²SCAN+rVV10's value. RPBE, without dispersion, has the same sign as r²SCAN+rVV10.", "zero_point_term_to_add_eV": {"r²SCAN+rVV10": -0.06}}, {"quantity": "reverse barrier", "definition": "The energy of the saddle less that of the path's end.", "eV": {"r²SCAN+rVV10": 1.0, "HSE06-D3(BJ)": 1.06, "rev-vdW-DF2": 0.94, "RPBE": 0.97, "ωB97M-V": 1.22}, "agreement": "The slab's 4 methods with dispersion span 0.28 eV, or 28% of r²SCAN+rVV10's value.", "zero_point_term_to_add_eV": {"r²SCAN+rVV10": -0.08}}, {"quantity": "adsorption energy", "definition": "The energy of the path's start less that of the reactants apart. It's negative where the gas binds, before it reacts. Only places near the reacting sites were searched.", "eV": {"r²SCAN+rVV10": -1.57, "HSE06-D3(BJ)": -1.62, "rev-vdW-DF2": -1.47, "RPBE": -1.09, "ωB97M-V": -1.6}, "agreement": "The slab's 4 methods with dispersion agree on the sign, and span 0.15 eV, or 10% of r²SCAN+rVV10's value. RPBE, without dispersion, has the same sign as r²SCAN+rVV10.", "zero_point_term_to_add_eV": {"r²SCAN+rVV10": 0.1}}, {"quantity": "reaction energy", "definition": "The energy of the path's end less that of the reactants apart. It's negative where the step releases energy. The product is the minimum in which this path ends, and may not be the lowest.", "eV": {"r²SCAN+rVV10": -1.83, "HSE06-D3(BJ)": -1.95, "rev-vdW-DF2": -1.66, "RPBE": -1.33, "ωB97M-V": -2.01}, "agreement": "The slab's 4 methods with dispersion agree on the sign, and span 0.35 eV, or 19% of r²SCAN+rVV10's value. RPBE, without dispersion, has the same sign as r²SCAN+rVV10.", "zero_point_term_to_add_eV": {"r²SCAN+rVV10": 0.02}}, {"quantity": "reaction energy to the lowest product found", "definition": "The same equation's energy, to the lowest product of a separate search over sites and conformers, which a learned potential proposed and DFT relaxed. No path to that product was calculated. This case's series take this value. Its route or site, before it relaxed: NH₂ goes to the Sc atom and H to the N atom. In it Sc2 is bonded to N23, N22, N6, N113 and N14; N6 is bonded to H114, Ga26, Ga27 and Sc2; N113 is bonded to H115, H116, Ga3 and Sc2; H114 is bonded to N6.", "eV": {"r²SCAN+rVV10": -2.6, "HSE06-D3(BJ)": -2.63, "rev-vdW-DF2": -2.39, "RPBE": -1.95, "ωB97M-V": -2.73}, "agreement": "The slab's 4 methods with dispersion agree on the sign, and span 0.34 eV, or 13% of r²SCAN+rVV10's value. RPBE, without dispersion, has the same sign as r²SCAN+rVV10."}], "rate_constants": {"about": "log₁₀ of rates in s⁻¹ over one saddle at one site, by harmonic transition-state theory. Each takes its method's energies, and r²SCAN+rVV10's quantum vibrations of the atoms that the zero-point terms cover, with those under 50 cm⁻¹ raised to that. The spread is that of the methods with dispersion. It isn't the whole error, since tunnelling, other paths, anharmonic motion and the other atoms' entropy are left out. None is given where a barrier is too low for the theory, or from a molecule that the method binds by under 3kT. They haven't been checked against measurements, and aren't rates of growth or etching.", "tables": [{"of": "From the path's start over the saddle. The molecule can desorb instead, so this doesn't rank gases by how readily they react.", "rates": [{"celsius": 700, "log10_per_second": {"r²SCAN+rVV10": 9.9, "HSE06-D3(BJ)": 10.0, "rev-vdW-DF2": 9.9, "RPBE": 9.9, "ωB97M-V": 9.5}, "spread_in_decades": 0.5}, {"celsius": 900, "log10_per_second": {"r²SCAN+rVV10": 10.4, "HSE06-D3(BJ)": 10.5, "rev-vdW-DF2": 10.4, "RPBE": 10.5, "ωB97M-V": 10.1}, "spread_in_decades": 0.4}, {"celsius": 1100, "log10_per_second": {"r²SCAN+rVV10": 10.9, "HSE06-D3(BJ)": 10.9, "rev-vdW-DF2": 10.9, "RPBE": 10.9, "ωB97M-V": 10.6}, "spread_in_decades": 0.3}]}, {"of": "Backwards from the path's end over the saddle.", "rates": [{"celsius": 700, "log10_per_second": {"r²SCAN+rVV10": 7.6, "HSE06-D3(BJ)": 7.3, "rev-vdW-DF2": 7.9, "RPBE": 7.7, "ωB97M-V": 6.4}, "spread_in_decades": 1.5}, {"celsius": 900, "log10_per_second": {"r²SCAN+rVV10": 8.4, "HSE06-D3(BJ)": 8.2, "rev-vdW-DF2": 8.7, "RPBE": 8.5, "ωB97M-V": 7.4}, "spread_in_decades": 1.3}, {"celsius": 1100, "log10_per_second": {"r²SCAN+rVV10": 9.0, "HSE06-D3(BJ)": 8.8, "rev-vdW-DF2": 9.2, "RPBE": 9.1, "ωB97M-V": 8.2}, "spread_in_decades": 1.0}]}]}, "states": {"about": "All of these are r²SCAN+rVV10's, unless a key names another method. An atom's number is its place in the cell, and a bonded neighbour is any atom within about 1.3 times the sum of the covalent radii, which at a saddle can be a mere contact. Energies count from the surface before the step, with any arriving gas far away. An imaginary wavenumber is from DFT's curvature along a direction that the optimiser's model gave, so its size is a lower limit. Stiff vibrations are the harmonic ones above 1300 cm⁻¹, of the atoms around the reacting bonds alone. A slab's gap and edges are those of the whole thin slab at its k-points, surface states and underside included, so they aren't the material's own. Those points omit Γ, so they can overstate even the slab's gap, and serve only to compare states. Where a molecule has no bound empty level, its LUMO is a state of its box. The dipole is the whole cell's, and is positive where its positive end is on top.", "in_order": [{"state": "the surface before the step", "is": "a minimum", "bonded_neighbours_Å": {"Sc2": "N6 1.93, N23 2.07, N22 2.07", "N6": "Ga27 1.88, Ga26 1.88, Sc2 1.93"}, "bader_charges_e": {"Sc2": 1.87, "N6": -1.65}, "gap_eV": {"r²SCAN+rVV10": 2.66, "HSE06-D3(BJ)": 3.43}, "band_edges_from_the_vacuum_eV": {"r²SCAN+rVV10": {"highest_filled": -5.5, "lowest_empty": -2.84}, "HSE06-D3(BJ)": {"highest_filled": -5.88, "lowest_empty": -2.45}}, "dipole_e_Å": 0.48}, {"state": "the arriving gas", "is": "a molecule of NH₃", "lengths_Å": {"N113–H114": 1.01}, "stiff_vibrations_per_cm": [1670, 1671, 3473, 3592, 3595], "bonded_neighbours_Å": {"N113": "H114 1.01, H115 1.01, H116 1.01", "H114": "N113 1.01"}, "bader_charges_e": {"N113": -1.05, "H114": 0.35}, "homo_lumo_gap_eV": {"r²SCAN+rVV10": 6.23, "HSE06-D3(BJ)": 6.76}}, {"state": "the path's start", "is": "a minimum", "energy_eV": -1.57, "lengths_Å": {"N113–Sc2": 2.32, "H114–N6": 4.29, "N113–H114": 1.01}, "stiff_vibrations_per_cm": [1631, 1669, 3042, 3505, 3571], "bonded_neighbours_Å": {"Sc2": "N6 1.95, N22 2.09, N23 2.09, N113 2.32", "N6": "Ga26 1.87, Ga27 1.87, Sc2 1.95", "N113": "H114 1.01, H116 1.01, H115 1.04, Sc2 2.32", "H114": "N113 1.01"}, "bader_charges_e": {"Sc2": 1.91, "N6": -1.67, "N113": -1.22, "H114": 0.39, "sum over the atoms from the gas": 0.03}, "gap_eV": {"r²SCAN+rVV10": 2.65, "HSE06-D3(BJ)": 3.45}, "dipole_e_Å": 0.79}, {"state": "the saddle", "is": "a saddle", "energy_eV": -0.83, "lengths_Å": {"N113–Sc2": 2.17, "H114–N6": 1.34, "N113–H114": 1.32}, "angles_deg": {"H114–N113–Sc2": 67, "N113–H114–N6": 148}, "imaginary_wavenumber_per_cm": 1371, "stiff_vibrations_per_cm": [1506, 1517, 1671, 3503, 3587], "bonded_neighbours_Å": {"Sc2": "H114 2.06, N23 2.07, N22 2.07, N6 2.08, N113 2.17", "N6": "H114 1.34, Ga27 1.88, Ga26 1.88, Sc2 2.08", "N113": "H115 1.01, H116 1.01, H114 1.32, Sc2 2.17", "H114": "N113 1.32, N6 1.34, Sc2 2.06"}, "bader_charges_e": {"Sc2": 1.96, "N6": -1.64, "N113": -1.31, "H114": 0.47, "sum over the atoms from the gas": -0.11}, "gap_eV": {"r²SCAN+rVV10": 2.67, "HSE06-D3(BJ)": 3.53}, "dipole_e_Å": 0.46}, {"state": "the path's end", "is": "a minimum", "energy_eV": -1.83, "lengths_Å": {"N113–Sc2": 2.0, "H114–N6": 1.02, "N113–H114": 3.16}, "stiff_vibrations_per_cm": [1525, 3415, 3502, 3592], "bonded_neighbours_Å": {"Sc2": "N113 2.00, N23 2.10, N22 2.13, N6 2.16", "N6": "H114 1.02, Ga26 1.93, Ga27 1.93, Sc2 2.16", "N113": "H115 1.01, H116 1.01, Sc2 2.00", "H114": "N6 1.02"}, "bader_charges_e": {"Sc2": 1.99, "N6": -1.51, "N113": -1.36, "H114": 0.35, "sum over the atoms from the gas": -0.3}, "gap_eV": {"r²SCAN+rVV10": 2.59, "HSE06-D3(BJ)": 3.5}, "dipole_e_Å": 0.25}]}, "structures": {"about": "Positions in Å of the reacting groups and the atoms that hold them, with the vacuum along +z. The slab is periodic in its plane, so two bonded atoms may be printed a cell apart. The minima and saddles are r²SCAN+rVV10's.", "the path's start": "Sc2 4.76 2.55 14.15; N6 4.77 4.49 13.92; N22 3.14 1.91 12.99; N23 6.39 1.91 12.99; Ga26 3.21 5.11 13.09; Ga27 6.32 5.11 13.09; N113 4.72 1.31 16.10; H114 5.51 1.34 16.73; H115 4.74 0.39 15.60; H116 3.89 1.32 16.68", "the saddle": "Sc2 4.77 2.38 14.16; N6 4.77 4.44 13.90; N22 3.12 1.91 12.98; N23 6.41 1.91 12.98; Ga26 3.20 5.11 13.08; Ga27 6.33 5.11 13.08; N113 4.77 3.24 16.15; H114 4.77 4.16 15.21; H115 5.59 3.33 16.74; H116 3.96 3.32 16.76", "the path's end": "Sc2 4.80 2.37 14.22; N6 4.77 4.50 13.92; N22 3.13 1.91 12.99; N23 6.41 1.91 12.96; Ga26 3.16 5.13 13.05; Ga27 6.37 5.13 13.04; N113 5.15 2.03 16.17; H114 4.77 4.89 14.87; H115 5.32 2.66 16.94; H116 5.17 1.09 16.54"}, "run_times": ["relaxations with the learned potential PET-MAD and D3(BJ) (112 atoms): 29 s on 8 vCPUs (Intel Xeon).", "search for the step's paths with the learned potential PET-MAD and D3(BJ) (116 atoms): 1,136 s on 16 vCPUs (Intel Xeon).", "r²SCAN+rVV10 relaxation in our DFT code, with the learned potential PET-MAD choosing the steps, 4 runs (112 to 116 atoms): 56 to 99 s each on 16 vCPUs (AMD EPYC).", "r²SCAN+rVV10 single point in our DFT code, with a search for lower electronic states, 7 runs (112 to 116 atoms): 117 to 200 s each on 16 vCPUs (AMD EPYC, Intel Xeon).", "r²SCAN+rVV10 relaxation of a molecule in our DFT code, with the learned potential PET-MAD choosing the steps (4 atoms): 12 s on 8 vCPUs (AMD EPYC).", "r²SCAN+rVV10 single point of a molecule in our DFT code, with a search for lower electronic states (4 atoms): 13 s on 8 vCPUs (AMD EPYC).", "r²SCAN+rVV10 search for saddles and their ends in our DFT code, with the learned potential PET-MAD choosing the steps (116 atoms): 982 s on 16 vCPUs (AMD EPYC).", "search for the lowest product with the learned potential PET-MAD and D3(BJ) (116 atoms): 320 s on 16 vCPUs (Intel Xeon).", "rev-vdW-DF2 single point in our DFT code, with a search for lower electronic states, 2 runs (112 to 116 atoms): 73 to 78 s each on 16 vCPUs (AMD EPYC).", "RPBE single point in our DFT code, with a search for lower electronic states, 2 runs (112 to 116 atoms): 55 to 67 s each on 16 vCPUs (AMD EPYC).", "HSE06-D3(BJ) single point in our DFT code, with a search for lower electronic states, 2 runs (112 to 116 atoms): 948 to 1,118 s each on 16 vCPUs (AMD EPYC, Intel Xeon).", "ωB97M-V single point in our DFT code, with a search for lower electronic states, 2 runs (112 to 116 atoms): 2,077 to 3,101 s each on 16 vCPUs (AMD EPYC, Intel Xeon 6975P-C).", "rev-vdW-DF2 single point of a molecule in our DFT code, with a search for lower electronic states (4 atoms): 10 s on 8 vCPUs (AMD EPYC).", "RPBE single point of a molecule in our DFT code, with a search for lower electronic states (4 atoms): 6 s on 8 vCPUs (AMD EPYC).", "HSE06-D3(BJ) single point of a molecule in our DFT code, with a search for lower electronic states (4 atoms): 11 s on 8 vCPUs (AMD EPYC).", "ωB97M-V single point of a molecule in our DFT code, with a search for lower electronic states (4 atoms): 32 s on 8 vCPUs (AMD EPYC).", "rev-vdW-DF2 single points on 3 structures in our DFT code, with a search for lower electronic states (116 atoms): 675 s on 16 vCPUs (Intel Xeon).", "RPBE single points on 3 structures in our DFT code, with a search for lower electronic states (116 atoms): 231 s on 16 vCPUs (Intel Xeon).", "HSE06-D3(BJ) single points on 3 structures in our DFT code, with a search for lower electronic states (116 atoms): 2,389 s on 16 vCPUs (AMD EPYC).", "ωB97M-V single points on 3 structures in our DFT code, with a search for lower electronic states (116 atoms): 15,888 s on 16 vCPUs (Intel Xeon).", "r²SCAN+rVV10 force constants by finite differences in our DFT code, 4 runs (112 to 116 atoms): 329 to 2,720 s each on 16 vCPUs (AMD EPYC, Intel Xeon).", "r²SCAN+rVV10 force constants by finite differences in our DFT code (4 atoms): 40 s on 8 vCPUs (AMD EPYC)."]}